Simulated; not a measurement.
{"formula": "LaBi2O4F", "space_group": "P4/mmm", "property": "band gap under pressure", "method": {"name": "r²SCAN, from cells of slightly less and more volume with the shape and atoms relaxed, at 0 K", "program": "dft", "known_error": "In our tests of r²SCAN on nine mostly stiff crystals without moments, the gap's dE/d ln V was on average 1.0 eV from the measured one and its dE/dP 7 meV per GPa, though a soft crystal's error per GPa can be many times that."}, "notes": ["The slopes leave out spin–orbit coupling, which can change them.", "The remaining notes are on the crystal's structure and ground state.", "The gap in r²SCAN is typically 20 to 30% too narrow, by our tests.", "With spin–orbit coupling a gap in r²SCAN is usually too narrow, so it needn't be nearer the real one than the gap without."], "caution": "Some of these results are doubtful; see the notes after them.", "values": {"gap_slope_with_pressure_meV_per_GPa": -22.9, "gap_slope_with_log_volume_eV": 1.89, "least_direct_gap_slope_with_log_volume_eV": 0.75, "hydrostatic_bulk_modulus_GPa": 82.5}, "structure": {"cell": {"a": 3.895, "c": 8.767}, "sites": [["La", "1a", 0, 0, 0], ["Bi", "2h", 0.5, 0.5, 0.2995], ["O", "4i", 0, 0.5, 0.1755], ["F", "1b", 0, 0, 0.5]], "relaxed_in": "r²SCAN", "starting_structure": "a calculated one from the Open Quantum Materials Database"}, "ground_state": {"method": "r²SCAN", "program": "dft", "energy_above_hull_meV_per_atom": 89, "band_gap_eV": 1.49, "band_gap_with_spin_orbit_eV": 1.38, "magnetic_order": "none"}, "notes_on_the_results": {"notes": ["With 2% less and more volume (steps of 0.02 in ln V), and the shape and atoms relaxed, the pressure changes by +1.77 and −1.53 GPa, which is a bulk modulus of 82.5 GPa. Each 1% of volume changes a by 0.26% and c by 0.47%.", "The r²SCAN gap changes by −38 meV when squeezed and by +38 meV when stretched, so dE/d ln V is 1.89 eV and dE/dP is −22.9 meV per GPa.", "The least direct gap changes by −13 meV when squeezed and by +17 meV when stretched, so its dE/d ln V is 0.75 eV and its dE/dP is −9.1 meV per GPa.", "In this method a strain lowers the structure's energy, so it is mechanically unstable, and these results are for it with its symmetry kept.", "A slope of under 1 eV in the volume is within the method's error, so even its sign is unsure."]}, "run_times": {"this_property": ["r²SCAN relaxation in a fixed cell, 5 runs (8 atoms, 294 k-points): from 14 s (2 steps) to 25 s (4 steps) on 4 vCPUs (AMD EPYC), summing to 92 s.", "r²SCAN single point with band energies, 3 runs (8 atoms): from 7 s (64 k-points, bands at 26 k-points) to 8 s (72 k-points, bands at 28 k-points) on 4 vCPUs (AMD EPYC), summing to 22 s.", "Together these used 7.6 vCPU-minutes."]}}